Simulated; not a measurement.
{"formula": "Co3Pt", "space_group": "P6_3/mmc", "property": "optical response and colour of a metal", "method": {"name": "r²SCAN", "program": "dft", "known_error": "In our tests on 21 metals, its reflectance near 633 nm missed the measured one by 4 percentage points in the median, but by 19 to 28 in copper, TiN and AuAl₂, and in an earlier test by 38 in VN."}, "notes": ["The spectrum is that of independent particles, without local fields or spin–orbit coupling. The free electrons' damping isn't calculated, but taken as 0.1 eV. The transitions between bands are smeared by 0.1 eV, and their lifetimes, which would smooth peaks and dips, are left out.", "A reflectance is a flat surface's at normal incidence, and the colour is that of its mirror reflection in daylight. They and ε are means over polarisations. The film is free-standing and has that mean ε, and the sunlight is AM1.5G. The sphere is far smaller than the wavelength, and a value for a range is a mean over photon energy.", "These are the figures of the magnetic order that is given, and can change much with that order. The plasma energy and colour can be far off if the moments are false.", "The lowest plasmon is taken as the first energy at which ε₁ rises through zero with an ε₂ under 2, or under 5 if that zero is sharp.", "The remaining notes are on the crystal's structure and ground state.", "r²SCAN can give a metal moments that are too large, or that the real one lacks, and can choose the wrong order."], "structure": {"cell": {"a": 5.194, "c": 4.108}, "sites": [["Co", "6h", 0.8433, 0.6866, 0.25], ["Pt", "2c", "1/3", "2/3", 0.25]], "relaxed_in": "r²SCAN", "starting_structure": "a calculated one from the Materials Project"}, "values": {"unscreened_plasma_energy_of_free_electrons_eV": 5.72, "least_unscreened_plasma_energy_over_polarisations_eV": 5.42, "polarisation_of_plasmon_and_onset": "along c", "lowest_plasmon_eV": null, "interband_onset_eV": null, "reflectance_percent": {"450 nm": 69, "550 nm": 71, "633 nm": 70, "650 nm": 70}, "permittivity_at_633_nm": {"ε1": -14, "ε2": 41}, "interband_ε2": {"0.5 eV": 57, "0.75 eV": 39, "1 eV": 30, "1.25 eV": 32, "1.5 eV": 44, "2 eV": 39, "3 eV": 14, "5 eV": 7.1}, "plasmonic_quality_−ε1/ε2_at_633_nm": 0.33, "colour_CIELAB": {"L*": 87, "a*": -1, "b*": 2, "C*": 2}, "sunlight_absorbed_by_an_opaque_piece_percent": 31, "daylight_through_a_10_nm_film_percent": 12, "width_of_hyperbolic_range_eV": 0.0, "absorption_of_a_small_sphere_in_water_um2_per_um3": {"400 to 700 nm": 10, "700 to 1350 nm": 3.4}, "mean_interband_ε2_from_800_to_2500_nm": 38}, "ground_state": {"method": "r²SCAN", "program": "dft", "energy_above_hull_meV_per_atom": 0, "magnetic_order": "ferromagnetic"}, "notes_on_the_results": {"notes": ["The free electrons' plasma energy is 5.72 eV (5.4 across c and 6.3 along c). The plasmon is given for light polarised along c, where the crystal conducts best. That polarisation's ε₁ first rises through zero at 1.29 eV, but with an ε₂ of 32 that is too damped to count as a plasmon. That polarisation has no plasmon up to 24 eV.", "Up to 8 eV, the mean ε₂ of the transitions between bands has a local peak of 48 at 1.7 eV. For light polarised along c, the ε₂ of the transitions between bands is already over 1 at 0.3 eV, the lowest energy that is looked at, so no onset is given.", "The absorption of a small sphere of it in water has no strong, clear peak between 0.5 and 5 eV, but rises to 75 μm² per μm³ by 5 eV. The sphere's plasmon needs ε₁ near −3.5 and a small ε₂.", "From 1.09 eV to 1.28 eV, ε₁ is negative for one polarisation and positive for another, and that is the widest of several such stretches. But to count as hyperbolic it has to be larger in size than ε₂ in both, and no such range is 0.05 eV wide. Within that stretch it comes nearest at 1.18 eV, where ε is 7.3 + 32i across c and −7.6 + 31i along c."]}, "run_times": {"this_property": ["r²SCAN single point with independent-particle optics (8 atoms, 1,200 k-points, 72 empty bands, spin-polarised): 45 min on 4 vCPUs (AMD EPYC)."]}}